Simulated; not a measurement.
{"formula": "Sc2Ru5InSi2", "space_group": "P4/mbm", "property": "plasma frequency and Fermi velocity", "method": {"name": "r²SCAN", "program": "The DFT code and BoltzTraP2 26.3.1", "known_error": "In our tests on 28 metals, its plasma frequencies missed the measured ones by 13% in the median and were mostly too high, most of all in the magnets Fe and FeSn, at 1.7 and 2.6 times the measured."}, "notes": ["BoltzTraP2 interpolated the bands from 1148 irreducible k-points. The sums over the Fermi surface are at 300 K, without spin–orbit coupling. The plasma frequency is Drude's, unscreened. All electrons are taken to have one mean free path λ, which isn't calculated. Correlations that make electrons heavier are left out."], "structure": {"cell": {"a": 9.806, "c": 3.226}, "sites": [["Sc", "4g", 0.1727, 0.6727, 0], ["Ru", "2c", 0, 0.5, 0.5], ["Ru", "8j", 0.0711, 0.212, 0.5], ["In", "2a", 0, 0, 0], ["Si", "4g", 0.3731, 0.8731, 0]], "relaxed_in": "r²SCAN", "starting_structure": "a calculated one from the Alexandria database"}, "values": {"plasma_frequency_eV": 3.27, "rms_fermi_velocity_1e5_m_per_s": 3.24, "resistivity_times_mean_free_path_1e-16_ohm_m2": 17.1, "lowest_plasma_frequency_eV": 2.19, "highest_plasma_frequency_eV": 4.74, "resistivity_times_mean_free_path_along_best_axis_1e-16_ohm_m2": 9.0, "resistivity_times_mean_free_path_along_worst_axis_1e-16_ohm_m2": 30.9}, "ground_state": {"method": "r²SCAN", "program": "dft", "energy_above_hull_meV_per_atom": 5, "magnetic_order": "none"}, "notes_on_the_results": {"notes": ["The plasma frequency is 2.19 eV in the ab plane and 4.74 along c, with a root mean square of 3.27. On their own k-mesh, these sums have 0.60 states per eV and atom at the Fermi level.", "The resistivity times λ is 30.9 × 10⁻¹⁶ Ω m² in the ab plane and 9.00 along c, with a harmonic mean of 17.1."]}, "run_times": {"this_property": ["r²SCAN single point with band energies, 10 runs (20 atoms, 144 k-points): from 10 s (bands at 36 k-points) to 55 s (bands at 320 k-points) on 16 vCPUs, summing to 6.0 min.", "BoltzTraP2, band interpolation and Boltzmann transport, 5 runs (20 atoms, 12 bands): from 3 s (36 irreducible k-points) to 15 s (1,148 irreducible k-points) on 4 vCPUs (Intel Xeon), summing to 28 s.", "Together these used 97 vCPU-minutes."]}}